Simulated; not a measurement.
{"film": "amorphous InGaZnO₄ of low density (5.24 g/cm³)", "defect": "an oxygen vacancy", "method": "Plane-wave PAW DFT in VASP 6.6.1, with the potentials In_d, Ga_d_GW, Zn, O and H, at 450 eV, in a periodic amorphous cell of about 72 metal atoms, made self-consistent at the one k-point (¼, ¼, ¼). Each run begins with a rough one in PBEsol, which in a charged cell gives a BRMIX warning, as it starts from neutral atoms. Every run is a single point at a structure that r²SCAN relaxed in our DFT code, in a cell that a learned potential had quenched. A defect's structure is a minimum from a search about one site. It needn't be the lowest there, nor its charge the stable one. The cell has one defect for about 100 O, and a uniform background cancels any charge. Its O are matched to the perfect film's by the least movement, which also names any vacant site, and a distance from the defect is from the nearest of that site and its H. r²SCAN and LAK are meta-GGAs, and HSE06 is a screened hybrid. A quadrupole coupling, as NMR sees it, is C_Q = eQV_zz/h, where V_zz is the largest principal value in size of the electric field gradient at the nucleus, with the atoms at rest and no spin. η is that tensor's asymmetry, from 0 to 1, and near 1 the sign of C_Q means little. Q is 2.85783 for ²H, −25.58 for ¹⁷O, 772 for ¹¹⁵In, 107 for ⁷¹Ga and 122 for ⁶⁷Zn, in mb (Pyykkö, Mol. Phys. 116, 1328, 2018), the last good to 8%. The cores are frozen, so their polarisation is left out. The atoms described are any H, any hydroxyl's O, the nearest metal to any H on metal and, where electrons are trapped, the nearby metal or pair of metals whose spheres gain most s electrons in r²SCAN. Beside an H, those must also match the metals that hold the electrons in our DFT code. If that leaves no O or no metal, the most changed one is added, which is that within 4 Å whose 1s level the defect moves most, up or down. In, Ga and Zn count as bonded to O within 2.65, 2.35 and 2.5 Å, and to H within 2.45, 2.2 and 2.25, and H to O within 1.3.", "film's_making": "The film is modelled by 8 cubic, periodic and stoichiometric cells of 168 atoms, with no surface and no hydrogen of their own. A learned potential cooled each from a melt, at 10 K/ps from 1,900 to 700 K, in a swollen box that it then released, which left it less dense, with wider voids. r²SCAN relaxed the cells to zero pressure, though a cube keeps a shear stress of about 1 GPa, and aged them: it put a vacancy (neutral, and +2) or a proton at each O, or a hydride beside each metal atom, relaxed, undid that and relaxed again, and kept any form that was over 0.04 eV lower with no O–O or metal–metal bond. A wider search can still find lower ones. A sputtered or ALD film isn't made so, and its structure may differ.", "known_errors": "Against PySCF's r²SCAN with all electrons in 11 small molecules, the gradients at In, Ga and Zn were on average 10 to 12% too small with the usual potentials, and 2 to 4% with semicore ones, which free the next s and p shells. With either they were about 4% too small at O, and 3% too large at H. In four cells of amorphous InGaZnO₄, semicore potentials raised In's by 10%, Ga's by 9% and Zn's by 4%. No value here is corrected for that. In five defects' cells with the usual potentials, a cutoff of 600 eV or four k-points moved an element's in r²SCAN by under 1% on average. No larger cell was tried, and no second code has repeated a film.", "lab_check": "Against seven measured couplings of Zn, Ga and O in crystalline oxides and hydroxides, r²SCAN's median miss was 20%, which misses our bar of 15%, LAK's 20% and HSE06's 18%. r²SCAN's were 20 to 26% too small at three Ga, 43% at the one Zn, and up to 17% too large at three O. With semicore potentials, which we tried afterwards, its median miss was 18%. We found none at In or H, or in a film.", "series": "Quadrupole couplings: oxygen vacancies in amorphous InGaZnO₄ of low density (5.24 g/cm³)", "cell": {"name": "cell 3, site 144", "atoms_with_no_defect": "In24 Ga24 Zn24 O96", "side_Å": 13.47, "film's_density_g/cm³": 5.24}, "charge": "+2", "metals_about_the_vacant_site_in_the_perfect_film": "In2Zn2", "atoms_within_4_Å_of_the_defect_or_described_below,_by_their_numbers_in_this_cell,_xyz_in_Å": "the vacant site: 0.00 0.00 0.00; Zn 59: 0.73 2.13 0.21; O 162: 2.45 1.01 -0.02; O 131: -0.41 2.29 -1.28; O 96: 0.29 1.55 2.29; O 119: -2.93 0.52 0.25; Zn 54: -0.08 1.20 -2.82; In 20: 0.46 -0.53 3.04; In 19: 2.95 -1.11 0.04; O 147: 1.91 -1.77 1.84; O 114: -1.36 -1.44 3.01; O 103: 2.75 -1.09 -2.06", "nuclei": [{"nucleus": "¹⁷O of atom 119", "is": "the most changed O within 4 Å", "neighbours_(and_how_many_O_each_metal_has)": "Ga at 1.79 Å (4 O), Ga at 1.79 Å (4 O)", "from_the_defect_Å": 2.98, "in_the_perfect_film": "Ga at 1.83 Å (4 O), Ga at 1.86 Å (5 O), Zn at 1.95 Å (3 O)", "moved_from_there_Å": 0.27, "in_the_perfect_film_in_r²SCAN": {"C_Q_MHz": 3.85, "η": 0.65}, "C_Q_MHz": {"r²SCAN": -5.15, "LAK": -4.74, "HSE06": -5.39}, "η": {"r²SCAN": 0.56, "LAK": 0.53, "HSE06": 0.58}}, {"nucleus": "⁶⁷Zn of atom 54", "is": "the most changed metal within 4 Å", "neighbours": "O at 1.92, 1.96, 2.04 and 2.21 Å; nearest metal Zn at 2.87 Å", "from_the_defect_Å": 3.07, "in_the_perfect_film": "O at 1.87, 1.95 and 1.96 Å; nearest metal Ga at 3.10 Å", "moved_from_there_Å": 2.56, "in_the_perfect_film_in_r²SCAN": {"C_Q_MHz": 46.3, "η": 0.45}, "C_Q_MHz": {"r²SCAN": -25.5, "LAK": -25.6, "HSE06": -26.9}, "η": {"r²SCAN": 0.24, "LAK": 0.25, "HSE06": 0.23}}], "other_atoms_within_4_Å": {"columns": "the atom (and its neighbours), its distance from the defect in Å, C_Q in MHz in the perfect film in r²SCAN, the same here in r²SCAN, LAK and HSE06, and η here in r²SCAN", "rows": ["Zn 59 (4 O, was 5 O) 2.26 23.7 29.0 29.6 29.6 0.39", "O 162 (In3Zn) 2.65 1.14 1.97 1.85 2.04 0.91", "O 131 (InZn2, was InGa2Zn) 2.66 1.03 4.98 4.62 5.21 0.59", "O 96 (In2GaZn) 2.78 2.89 1.62 1.56 1.72 0.48", "In 20 (5 O) 3.12 -194 -282 -278 -301 0.48", "In 19 (5 O, was 4 O) 3.15 -297 244 239 255 0.58", "O 147 (In2Ga2) 3.19 -3.12 2.63 2.43 2.75 0.79", "O 114 (InZn3) 3.60 4.03 -4.67 -4.24 -4.95 0.69", "O 103 (InGaZn) 3.61 5.81 -4.96 -4.55 -5.22 0.46"]}, "run_times": ["r²SCAN ground state, with core levels and field gradients, in VASP, 2 runs (167 to 168 atoms): 737 to 925 s each on 16 vCPUs (Intel Xeon).", "LAK ground state, with core levels and field gradients, in VASP (167 atoms): 794 s on 16 vCPUs (Intel Xeon).", "HSE06 ground state, with core levels and field gradients, in VASP (167 atoms): 2,511 s on 16 vCPUs (AMD EPYC)."]}